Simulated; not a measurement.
{"formula": "C", "crystal": "diamond", "space_group": "Fd-3m", "property": "how much a point defect lowers the lattice thermal conductivity", "of": {"defect": "Ni on C's site", "site": "8a (0.125, 0.125, 0.125)", "charge": 1, "unpaired_electrons": 1, "guest's_distance_from_that_site_in_r²SCAN_Å": 0.08, "masses_amu": {"Ni": 58.7, "C": 12.0}, "1e20_per_cm3_as_percent_of_the_atoms": 0.056}, "series": ["Defects on C's site in diamond, at a charge of +1, as scatterers of heat", "Ni on C's site in diamond, at each charge, as a scatterer of heat", "Ni on C's site in different crystals, at a charge of +1, as a scatterer of heat"], "method": {"programs": "VASP 6.6.1 for the forces, phono3py 4.13 for three-phonon scattering and the Boltzmann equation, FourPhonon 1.3 for four-phonon scattering, and our own scripts for the sum over the three lowest branches, isotope scattering (by Tamura's formula), relaxations, force constants and T-matrix", "steps": ["The defect's spin and starting structure were taken from a separate search of ours in VASP, among several structures. By that search's energies in r²SCAN, set against HSE06's band edges, this is its stable charge for Fermi levels from 0.59 to 1.78 eV above the valence-band top, in a gap of 5.3 eV.", "It was relaxed in r²SCAN in supercells of 64 and 216 sites, and from r²SCAN's structure in HSE06 and in PBEsol in 64, each at that method's own lattice constants, in a uniform background charge, with its spin held. Its distances and stretching constants are given for the large supercell in r²SCAN, and for the small one in the other two. ", "In each of those, force constants were calculated for the guest and its first neighbours, and for any far-moved or spin-bearing atoms and their neighbours, by moves of ±0.02 Å, with symmetry used for equivalent atoms. In r²SCAN's small supercell that was done for the nearest 17 atoms, out to about the second neighbours, and every method takes the outer ones' part from there. HSE06 and PBEsol take the change from the small supercell to the large one from r²SCAN. Further out, to about 7 Å, the change in the force constants comes from the defect's strain and the pure crystal's third-order constants.", "Each phonon's rate of scattering is the T-matrix's, which holds to all orders for one defect in an endless crystal (after Mingo and others, 2010). It's averaged over the defect's orientations, multiplied by the concentration, and added to the phonon's other rates. A rate that is given for a frequency is a weighted mean over the phonons within about 12% of it, each scaled to it as the fourth power (or within about 20% and as the square, for the pure crystal's). So near a sharp resonance it can be far from the rate at that very frequency. Mass and bonds interfere, so their separate parts don't add up to the whole. A resonance here is a frequency at which one scattering channel's phase shift rises through an odd multiple of π/2, where that channel scatters as strongly as it can. It may be sharp or very broad, and is counted only if the shift goes on by at least 0.1π before it falls back. The shifts are found with the crystal's spectrum smoothed over about 0.2% of its highest frequency, so a resonance that needs a sharper feature of that spectrum, such as a flat band's edge, isn't counted. In 200 tests on coarser grids of frequencies and wavevectors, 96% gave the same result within 3%. In the others the lowest resonance moved by up to 60%, or was found on only one grid.", "The pure crystal was relaxed in each method, at 0 K and with no thermal expansion. HSE06's was relaxed in r²SCAN with the hybrid's change in the forces and stress added, as found in a supercell of 64 atoms.", "Its harmonic force constants come from moving each atom by ±0.02 Å, in r²SCAN in a supercell of 216 atoms. HSE06's and PBEsol's are those, plus the method's own difference from r²SCAN in 64 atoms. Each supercell has one k-point, away from Γ, and a cutoff of 420 eV.", "Its third- and fourth-order constants were fitted to the forces in small, randomly shaken supercells, in r²SCAN and in PBEsol. HSE06 has no fit of its own. It takes r²SCAN's, with the third order multiplied by 1.06, the ratio of the two methods' cubic forces in one shaken supercell.", "The conductivity is the lattice's alone, with three-phonon, four-phonon and natural isotope scattering, and is a mean over directions unless one is named. Relaxation times were summed over a mesh of 29,791 wavevectors, except in the three lowest branches, which our own script summed over 6,000 distinct ones that crowd towards Γ. There the three- and four-phonon rates are interpolated, with the three-phonon ones near Γ calculated on meshes two and four times as fine. For longer waves than were calculated, both are taken to fall as the square of the frequency. What the full solution of the Boltzmann equation adds to the relaxation times' result was taken from a mesh of 9,261 wavevectors, and the tunnelling between branches was added."], "known_error": "This method missed our pass mark against measurements at 300 K. For 11 impurities that give few free carriers, r²SCAN's added thermal resistivity is typically off by a factor of 1.6, either way, where the mark was 1.5. The worst three are off by 2.5 to 3, and the conductivity itself typically by 22%. Of 21 pairs of their samples that differ clearly, 15 are in the right order. A twelfth impurity gave no result. It's much worse for dopants that give free carriers. For five in Si, 3C-SiC and GaN, the measured added resistivity is typically four times r²SCAN's, and can be far more, probably because the carriers' own scattering is left out. So these values aren't those of a crystal with that many free carriers. The change in the force constants is cut off beyond the nearest atoms, in every method alike. Against r²SCAN's own forces for a frozen sound wave, on ten dopants, that put the bonds' part of the scattering off by about 10% in the middle of the acoustic band, and by a typical factor of 1.5 (2.7 at worst) at the lowest frequencies tested, either way. Against published calculations of 12 defects, r²SCAN's added resistivity is within 40% for nine. For three shallow dopants it's about two to four times smaller than theirs, which we haven't explained."}, "results": {"r²SCAN": {"mean_conductivity_at_300_K_without_free_carriers_W_per_m_K": {"pure": 2250, "1e17 per cm³": 2200, "1e18 per cm³": 1980, "1e19 per cm³": 1180, "1e20 per cm³": 312, "1e21 per cm³": 51.7}, "defects_per_cm3_that_lower_it_by": {"a tenth": 7.7e+17, "half": 1.1e+19}, "with_1e20_defects_per_cm3": {"fall_at_300_K_percent": 86, "added_thermal_resistivity_at_300_K_m_K_per_kW": 2.8, "conductivity_at_300_K_with_part_of_the_scattering_W_per_m_K": {"the change of mass alone": 612, "the change of the bonds alone": 372}, "other_conductivities_W_per_m_K": {"at 200 K": {"pure": 4770, "with_defects": 261}, "at 400 K": {"pure": 1540, "with_defects": 345}, "at 600 K": {"pure": 964, "with_defects": 344}, "with boundaries that limit free paths to 20 nm, at 300 K": {"pure": 77.9, "with_defects": 59.9}, "with boundaries that limit free paths to 100 nm, at 300 K": {"pure": 314, "with_defects": 149}, "with boundaries that limit free paths to 1000 nm, at 300 K": {"pure": 1220, "with_defects": 246}}, "below_which_half_of_the_heat_is_carried_by_relaxation_times_at_300_K": {"frequency_THz": {"pure": 14}, "free_path_nm": {"pure": 500}}, "mean_scattering_rates_of_phonons_at_300_K_per_ns": {"4 THz": {"by_the_defects": 64, "by_their_mass_alone": 0.82, "by_their_bonds_alone": 2400, "in_the_pure_crystal": 4.3}, "6 THz": {"by_the_defects": 34, "by_their_mass_alone": 6.3, "by_their_bonds_alone": 170, "in_the_pure_crystal": 8.7}, "8 THz": {"by_the_defects": 270, "by_their_mass_alone": 41, "by_their_bonds_alone": 91, "in_the_pure_crystal": 13}, "12 THz": {"by_the_defects": 190, "by_their_mass_alone": 350, "by_their_bonds_alone": 77, "in_the_pure_crystal": 19}, "16 THz": {"by_the_defects": 160, "by_their_mass_alone": 87, "by_their_bonds_alone": 170, "in_the_pure_crystal": 21}, "24 THz": {"by_the_defects": 120, "by_their_mass_alone": 74, "by_their_bonds_alone": 110, "in_the_pure_crystal": 40}}}, "lowest_resonance": {"frequency_THz": 2.8}, "the_guest's_neighbours": [{"to": "1 C", "distance_Å": 1.76, "stretching_constant_eV_per_Å2": 23.9}, {"to": "3 C", "distance_Å": 1.76, "stretching_constant_eV_per_Å2": 22.0}], "C's_neighbours_in_the_pure_crystal": [{"to": "4 C", "distance_Å": 1.54, "stretching_constant_eV_per_Å2": 13.8}], "principal_stiffnesses_against_moving_that_atom_alone_eV_per_Å2": {"Ni": [29.0, 29.0, 41.2], "C in the pure crystal": [46.2, 46.2, 46.2]}}, "HSE06": {"mean_conductivity_at_300_K_without_free_carriers_W_per_m_K": {"pure": 2510, "1e17 per cm³": 2450, "1e18 per cm³": 2190, "1e19 per cm³": 1280, "1e20 per cm³": 325, "1e21 per cm³": 50.1}, "defects_per_cm3_that_lower_it_by": {"a tenth": 7e+17, "half": 1.1e+19}, "with_1e20_defects_per_cm3": {"fall_at_300_K_percent": 87, "added_thermal_resistivity_at_300_K_m_K_per_kW": 2.7, "conductivity_at_300_K_with_part_of_the_scattering_W_per_m_K": {"the change of mass alone": 677, "the change of the bonds alone": 388}, "other_conductivities_W_per_m_K": {"at 200 K": {"pure": 5440, "with_defects": 255}, "at 400 K": {"pure": 1700, "with_defects": 366}, "at 600 K": {"pure": 1060, "with_defects": 370}, "with boundaries that limit free paths to 20 nm, at 300 K": {"pure": 79.3, "with_defects": 61.2}, "with boundaries that limit free paths to 100 nm, at 300 K": {"pure": 323, "with_defects": 154}, "with boundaries that limit free paths to 1000 nm, at 300 K": {"pure": 1300, "with_defects": 258}}, "below_which_half_of_the_heat_is_carried_by_relaxation_times_at_300_K": {"frequency_THz": {"pure": 14}, "free_path_nm": {"pure": 580}}, "mean_scattering_rates_of_phonons_at_300_K_per_ns": {"4 THz": {"by_the_defects": 35, "by_their_mass_alone": 0.77, "by_their_bonds_alone": 1000, "in_the_pure_crystal": 3.3}, "6 THz": {"by_the_defects": 29, "by_their_mass_alone": 5.8, "by_their_bonds_alone": 120, "in_the_pure_crystal": 6.9}, "8 THz": {"by_the_defects": 280, "by_their_mass_alone": 37, "by_their_bonds_alone": 73, "in_the_pure_crystal": 11}, "12 THz": {"by_the_defects": 190, "by_their_mass_alone": 370, "by_their_bonds_alone": 82, "in_the_pure_crystal": 17}, "16 THz": {"by_the_defects": 170, "by_their_mass_alone": 91, "by_their_bonds_alone": 160, "in_the_pure_crystal": 19}, "24 THz": {"by_the_defects": 120, "by_their_mass_alone": 74, "by_their_bonds_alone": 110, "in_the_pure_crystal": 38}}}, "lowest_resonance": {"frequency_THz": 2.4}, "the_guest's_neighbours": [{"to": "1 C", "distance_Å": 1.75, "stretching_constant_eV_per_Å2": 24.7}, {"to": "3 C", "distance_Å": 1.75, "stretching_constant_eV_per_Å2": 22.5}], "C's_neighbours_in_the_pure_crystal": [{"to": "4 C", "distance_Å": 1.53, "stretching_constant_eV_per_Å2": 15.6}], "principal_stiffnesses_against_moving_that_atom_alone_eV_per_Å2": {"Ni": [28.3, 28.3, 41.7], "C in the pure crystal": [48.9, 48.9, 48.9]}}, "PBEsol": {"no_result": "Set in the endless crystal, the defect's force constants in PBEsol leave one distortion unstable, though the supercell showed no clear instability. So it lies too near an instability for harmonic scattering rates."}}, "agreement": "At 300 K, 1e20 of these defects per cm³ lower the mean conductivity by 86% in r²SCAN and 87% in HSE06. So the methods agree closely on the added resistivity, whose largest value is 1.03 times the smallest. Beside that of the C that it replaces, the guest's mean stiffness is 28% lower in r²SCAN and 33% lower in HSE06. In r²SCAN and HSE06 the change of the bonds alone scatters more than that of mass. The lowest resonance is at 2.8 THz in r²SCAN and 2.4 THz in HSE06.", "structure": {"host": {"cell_in_Å": {"r²SCAN": {"a": 3.561}, "HSE06": {"a": 3.543}, "PBEsol": {"a": 3.555}}, "sites_in_r²SCAN": [["C", "8a", 0.125, 0.125, 0.125]], "origin_choice": 2, "starting_structure": "a measured one from the Crystallography Open Database"}, "the_guest's_place_in_r²SCAN_as_fractions_of_the_cell": [0.112, 0.138, 0.138], "nearby_atoms_in_r²SCAN_in_Å_from_the_guest_with_x_along_a_and_y_in_the_plane_of_a_and_b": [["Ni", 0.0, 0.0, 0.0], ["C", 1.06, -1.06, 0.93], ["C", 1.06, 0.93, -1.06], ["C", -1.01, 1.01, 1.01], ["C", -0.93, -1.06, -1.06], ["C", 0.03, 1.77, 1.77], ["C", -1.77, -0.03, 1.77], ["C", -1.77, 1.77, -0.03], ["C", -1.74, -1.84, -0.05], ["C", 1.84, 1.74, -0.05], ["C", 0.05, 1.74, -1.84], ["C", -1.74, -0.05, -1.84], ["C", 0.05, -1.84, 1.74], ["C", 1.84, -0.05, 1.74], ["C", 0.05, -1.85, -1.85], ["C", 1.85, -0.05, -1.85], ["C", 1.85, -1.85, -0.05]]}, "notes": {"on all the methods": ["These values are for this defect alone, spread at random, with no clusters or precipitates. The higher concentrations may be far more than the crystal can dissolve.", "A charged defect comes with free carriers or with other defects that balance its charge, and their own scattering is left out, as is any heat that carriers conduct. For a shallow dopant, the free carriers can scatter more than the dopant does.", "Scattering by the defect's spin, or by its hopping between equivalent distortions, is left out.", "Spin–orbit coupling is left out.", "In r²SCAN, the added resistivity at 1e20 per cm³ changes by 1.2% without the finest mesh of wavevectors, by relaxation times, and by 1.6% if the second neighbours' own force constants come from the strain alone.", "The pure crystal's own force constants and scattering rates were calculated once beforehand, in 65 core-hours, which the runs below leave out.", "VASP prints its BRMIX warning once in a charged cell's first, rough run, since that starts from neutral atoms' density. That one is harmless."], "on r²SCAN": ["One distortion of the atoms around the defect is nearly unstable, with 3.5% of its stiffness in the pure crystal. Small errors in the force constants then matter much, so these values are rough."], "on HSE06": ["One distortion of the atoms around the defect is nearly unstable, with 2.6% of its stiffness in the pure crystal. Small errors in the force constants then matter much, so these values are rough."]}, "run_times": ["r²SCAN relaxation in VASP, 2 runs (64 to 216 atoms): 742 to 2,004 s each on 32 vCPUs (AMD EPYC).", "r²SCAN relaxation in VASP, 2 runs (64 atoms): 166 to 718 s each on 16 vCPUs (Intel Xeon).", "r²SCAN force constants in VASP (64 atoms): 1,181 s on 16 vCPUs (AMD EPYC).", "the change in the force constants, and the supercell's stability, 4 runs: 1 to 2 s each on 4 vCPUs (AMD EPYC, Intel Xeon).", "r²SCAN force constants in VASP, 4 runs (216 atoms): 763 to 1,549 s each on 32 vCPUs (Intel Xeon).", "the T-matrix, and the Boltzmann equation in phono3py, 2 runs: 296 to 372 s each on 16 vCPUs (AMD EPYC, Intel Xeon).", "the scattering's phase shifts, for any resonances, 2 runs: 87 to 92 s each on 16 vCPUs (Intel Xeon).", "HSE06 relaxation in VASP (64 atoms): 314 s on 16 vCPUs (AMD EPYC).", "HSE06 single point, with the orbitals' phases, in VASP (64 atoms): 146 s on 16 vCPUs (Intel Xeon).", "HSE06 force constants in VASP (64 atoms): 2,915 s on 16 vCPUs (AMD EPYC).", "PBEsol relaxation in VASP (64 atoms): 70 s on 16 vCPUs (AMD EPYC).", "PBEsol force constants in VASP (64 atoms): 587 s on 16 vCPUs (AMD EPYC).", "the T-matrix, and the Boltzmann equation in phono3py, with no result: 30 s on 16 vCPUs (Intel Xeon)."]}